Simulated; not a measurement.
{"formula": "SrCrU2N5", "space_group": "Immm", "property": "altermagnetism and spin splitting", "method": {"name": "r²SCAN", "program": "dft", "known_error": "Its classing of a given order agreed with a second analysis for all 137 antiferromagnets in our tests, so it is as sure as the calculated order and structure."}, "notes": ["These values belong to the calculated collinear order, which may well not be the real one, and another order would have others.", "The values leave out spin–orbit coupling.", "The remaining notes are on the crystal's structure and ground state.", "A partly filled 5f shell has several states in r²SCAN, and a calculation can end in one that is up to 0.1 eV per atom above the lowest, with another gap and another ranking of the magnetic orders. In our tests against measurement, r²SCAN bound U₂N₃ too strongly, by 0.12 to 0.15 eV per atom, though it had UN's formation energy right.", "The moments on uranium are the spins alone, without the orbital moment, which opposes the spin and is usually as large or larger. The real moments on uranium, and their order, may be quite different, or they may vanish.", "r²SCAN puts the filled 5f levels of uranium too high and the empty ones too low, so the real gap may be much wider than r²SCAN's.", "With spin–orbit coupling a gap in r²SCAN is usually too narrow, so it needn't be nearer the real one than the gap without.", "r²SCAN can choose the wrong magnetic order, or give one to a crystal that really has none."], "caution": "The crystal's structure or ground state is in some doubt; see the notes after the results.", "values": {"is_altermagnet": false, "largest_spin_moment_within_a_sphere_μB": 1.87}, "structure": {"cell": {"a": 3.817, "b": 5.757, "c": 10.999}, "sites": [["Sr", "2a", 0, 0, 0], ["Cr", "2c", 0.5, 0.5, 0], ["U", "4j", 0.5, 0, 0.296], ["N", "2d", 0.5, 0, 0.5], ["N", "8l", 0, 0.2347, 0.3516]], "relaxed_in": "r²SCAN", "starting_structure": "a calculated one, made by putting other elements into a structure from the Materials Project or the Crystallography Open Database and relaxing it with the learned potential PET-OMat"}, "ground_state": {"method": "r²SCAN", "program": "dft", "energy_above_hull_meV_per_atom": 28, "magnetic_order": "antiferromagnetic"}, "notes_on_the_results": {"notes": ["In the calculated order, spins are opposed in half of the Cr–U pairs at 2.95 Å and in half of the U–U pairs at 3.60 Å. The real crystal's pattern can be another.", "It isn't an altermagnet, since a translation takes one spin's atoms to the other's, which makes the two spins' bands the same at every k-point. None of the orders that were searched is one.", "The remaining notes are on the crystal's structure and ground state.", "In its magnetic order, a distortion shifts atoms by up to 0.03 Å, which is averaged out in the structure that is given."]}}